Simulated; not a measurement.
{"formula": "Nb2Cr3Si", "space_group": "P6_3/mmc", "property": "plasma frequency and Fermi velocity", "method": {"name": "r²SCAN", "program": "The DFT code and BoltzTraP2 26.3.1", "known_error": "In our tests on 28 metals, its plasma frequencies missed the measured ones by 13% in the median and were mostly too high, most of all in the magnets Fe and FeSn, at 1.7 and 2.6 times the measured."}, "notes": ["BoltzTraP2 interpolated the bands from 675 irreducible k-points. The sums over the Fermi surface are at 300 K, without spin–orbit coupling. The plasma frequency is Drude's, unscreened. All electrons are taken to have one mean free path λ, which isn't calculated. Correlations that make electrons heavier are left out.", "The remaining notes are on the crystal's structure and ground state.", "r²SCAN puts the magnetic metals Cr, Fe and Co too low in energy beside many of their compounds, so one that has been made can seem unstable, most of all where that element is among its competing phases."], "values": {"plasma_frequency_eV": 2.68, "rms_fermi_velocity_1e5_m_per_s": 3.12, "resistivity_times_mean_free_path_1e-16_ohm_m2": 22.3, "lowest_plasma_frequency_eV": 2.63, "highest_plasma_frequency_eV": 2.79, "resistivity_times_mean_free_path_along_best_axis_1e-16_ohm_m2": 20.0, "resistivity_times_mean_free_path_along_worst_axis_1e-16_ohm_m2": 23.6}, "structure": {"cell": {"a": 4.83, "c": 8.124}, "sites": [["Nb", "4f", "1/3", "2/3", 0.0647], ["Cr", "6h", 0.8281, 0.6562, 0.25], ["Si", "2a", 0, 0, 0]], "relaxed_in": "r²SCAN", "starting_structure": "a calculated one from the Open Quantum Materials Database"}, "ground_state": {"method": "r²SCAN", "program": "dft", "energy_above_hull_meV_per_atom": 94, "magnetic_order": "none"}, "notes_on_the_results": {"notes": ["The plasma frequency is 2.63 eV in the ab plane and 2.79 along c, with a root mean square of 2.68. On their own k-mesh, these sums have 0.39 states per eV and atom at the Fermi level.", "The resistivity times λ is 23.6 × 10⁻¹⁶ Ω m² in the ab plane and 20.0 along c, with a harmonic mean of 22.3."]}, "run_times": {"this_property": ["r²SCAN single point with band energies (12 atoms, 320 k-points, bands at 56 k-points): 13 s on 4 vCPUs (AMD EPYC).", "r²SCAN single point with band energies, 6 runs (12 atoms, 320 k-points): from 7 s (bands at 120 k-points) to 20 s (bands at 320 k-points) on 16 vCPUs (AMD EPYC), summing to 95 s.", "BoltzTraP2, band interpolation and Boltzmann transport, 4 runs (12 atoms, 10 bands): from 3 s (56 irreducible k-points) to 6 s (675 irreducible k-points) on 4 vCPUs (AMD EPYC), summing to 16 s.", "Together these used 27 vCPU-minutes."]}}